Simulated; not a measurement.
{"formula": "C10H13ClN4O3", "space_group": "P-1", "property": "effective masses", "method": {"name": "r²SCAN+rVV10 without spin–orbit coupling or phonons, as the bare bands' conductivity masses, averaged over each edge's carriers at 300 K", "program": "The DFT code and BoltzTraP2 26.3.1"}, "notes": ["A carrier's mass is the harmonic mean over directions.", "The distance to the next band is the least at one k-point, among the states within 0.1 eV of the edge.", "A density-of-states mass gives the effective density of states at 300 K, and can lie under the conductivity mass where a band isn't parabolic.", "Coordinates of k are in the reciprocal axes of the conventional cell.", "The remaining notes are on the crystal's structure and ground state.", "In a crystal of molecules, the gap in r²SCAN+rVV10 was typically 35 to 45% narrower than by G₀W₀ in our tests."], "structure": {"cell": {"a": 4.856, "b": 9.371, "c": 12.875, "alpha": 68.05, "beta": 85.39, "gamma": 86.14}, "sites": [["C", "2i", 0.0102, 0.4878, 0.3464], ["C", "2i", 0.0918, 0.0054, 0.6675], ["C", "2i", 0.1707, 0.3584, 0.4307], ["C", "2i", 0.1674, 0.5881, 0.1498], ["C", "2i", 0.2618, 0.1189, 0.7915], ["C", "2i", 0.3575, 0.6985, 0.9513], ["C", "2i", 0.3605, 0.6853, 0.2816], ["C", "2i", 0.3766, 0.2148, 0.0951], ["C", "2i", 0.4557, 0.2217, 0.8066], ["C", "2i", 0.4648, 0.2306, 0.912], ["H", "2i", 0.0274, 0.2844, 0.4942], ["H", "2i", 0.1035, 0.4459, 0.6089], ["H", "2i", 0.1241, 0.9548, 0.3286], ["H", "2i", 0.1361, 0.5569, 0.6923], ["H", "2i", 0.1106, 0.8866, 0.7269], ["H", "2i", 0.1485, 0.0066, 0.5837], ["H", "2i", 0.1722, 0.0848, 0.0141], ["H", "2i", 0.176, 0.7692, 0.9159], ["H", "2i", 0.2072, 0.292, 0.1056], ["H", "2i", 0.3206, 0.4004, 0.4696], ["H", "2i", 0.3533, 0.5893, 0.9403], ["H", "2i", 0.4117, 0.1696, 0.6319], ["H", "2i", 0.4025, 0.1194, 0.1745], ["O", "2i", -0.0003, 0.5144, 0.127], ["O", "2i", 0.0942, 0.0462, 0.8691], ["O", "2i", 0.3443, 0.6802, 0.3798], ["N", "2i", 0.1867, 0.5903, 0.2559], ["N", "2i", 0.274, 0.1038, 0.6912], ["N", "2i", 0.3224, 0.1582, 0.0075], ["N", "2i", 0.3552, 0.6754, 0.0707], ["Cl", "2i", 0.3705, 0.2397, 0.3667]], "relaxed_in": "r²SCAN+rVV10", "starting_structure": "a measured one from the Crystallography Open Database"}, "values": {"electron_mass_mₑ": 5.1, "electron_masses_by_direction_mₑ": {"at 15° from [110]": 2.3, "at 3° from the normal to the ab plane": 11, "at 21° from [1−10]": 16}, "electron_density_of_states_mass_mₑ": 5.3, "effective_density_of_conduction_states_at_300_K_per_cm3": 3e+20, "conduction_bottom_at": "zone-boundary point k = (0.5, 0.5, 0)", "distance_to_the_next_conduction_band_eV": 0.02, "hole_mass_mₑ": 12, "hole_masses_by_direction_mₑ": {"at 11° from b": 8.9, "at 14° from the normal to the bc plane": 13, "at 14° from the normal to the ab plane": 15}, "hole_density_of_states_mass_mₑ": 9.3, "effective_density_of_valence_states_at_300_K_per_cm3": 7.1e+20, "valence_top_at": "near k = (0.38, 0.49, −0.04)", "distance_to_the_next_valence_band_eV": 0.01}, "ground_state": {"method": "r²SCAN+rVV10", "program": "dft", "energy_above_hull_meV_per_atom": 187, "magnetic_order": "none"}, "notes_on_the_results": {"notes": ["The valence band comes within 0.02 eV of its top at the zone-boundary point k = (0.5, 0.5, 0) too.", "The remaining notes are on the crystal's structure and ground state.", "Its volume ends 7% smaller than in the measured structure from which it began. The calculation leaves out thermal and zero-point expansion."], "on_the_method": {"known_error": "We have no test on crystals of molecules or on bands as narrow as its electrons' and holes', whose masses depend strongly on the functional, and whose real carriers often hop as small polarons."}}, "run_times": {"this_property": ["r²SCAN+rVV10 single point with band energies, 5 runs (62 atoms, 24 k-points): from 6 s (bands at 1 k-point) to 87 s (bands at 320 k-points) on 16 vCPUs, summing to 3.4 min.", "BoltzTraP2, band interpolation and Boltzmann transport (62 atoms, 6 bands, 312 irreducible k-points): 3 s on 4 vCPUs (AMD EPYC).", "Together these used 54 vCPU-minutes."]}}